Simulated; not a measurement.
{"formula": "InNbO4", "space_group": "P2/c", "property": "pair of antisites", "of": {"defect": "In and Nb on each other's sites", "charge": 0}, "method": {"name": "r²SCAN supercell, relaxed in a fixed cell", "program": "dft", "known_error": "It wasn't checked against measurement; in seven tests a larger cell changed it by up to 0.34 eV, and may change it by more where the two atoms aren't neighbours or leave their sites."}, "notes": ["Two nearby atoms of unlike elements, from among In and Nb, were exchanged in a supercell of 96 atoms that repeats every 11.3 Å, and all atoms were relaxed in the fixed cell.", "Only the neutral defect was calculated, though in a crystal with a gap a charged one may cost less.", "The remaining notes are on the crystal's structure and ground state.", "In a wide-gap oxide of Ti, V, Nb, Ta, Mo or W, the gap in r²SCAN is typically 0 to 15% below the measured edge of absorption, by our tests."], "values": {"energy_to_exchange_two_nearby_atoms_eV": 1.29}, "structure": {"cell": {"a": 4.859, "b": 5.797, "c": 5.153, "beta": 91.02}, "sites": [["In", "2e", 0, 0.1812, 0.25], ["Nb", "2f", 0.5, 0.6783, 0.25], ["O", "4g", 0.2404, 0.1188, 0.5985], ["O", "4g", 0.2851, 0.3974, 0.0615]], "relaxed_in": "r²SCAN", "starting_structure": "a measured one from the Crystallography Open Database"}, "ground_state": {"method": "r²SCAN", "program": "dft", "energy_above_hull_meV_per_atom": 0, "magnetic_order": "none"}, "notes_on_the_results": {"notes": ["The cheapest pair is In–Nb (3.60 Å), whose exchange takes 1.29 eV.", "The mean distance to the atoms that were nearest to each site goes from 2.17 to 2.03 Å with Nb on In's site and from 1.93 to 2.11 Å with In on Nb's site.", "The crystal's gap in r²SCAN is 3.77 eV, and the swap leaves 2.0 electrons in it, about 0.3 eV above the valence band.", "A learned potential (PET-OMat) gave DFT its first guesses, and found no other low minimum by pushing the atoms around this pair, leaving aside any in which it goes back. Also relaxed: In–Nb (3.66 Å), 0.18 eV higher; In–Nb (3.80 Å), 0.19 eV higher; In–Nb (3.77 Å), 0.38 eV higher."]}, "run_times": {"this_property": ["The learned potential PET-OMat, relaxations of a supercell with an antisite pair (96 atoms, 4 defect positions): 49 s on 16 vCPUs (Intel Xeon).", "r²SCAN relaxation in a fixed cell, 5 runs (96 atoms, 4 k-points): from 1.7 min (4 steps) to 5.3 min (7 steps) on 16 vCPUs (AMD EPYC), summing to 15 min.", "r²SCAN single point, 9 runs (96 atoms): from 56 s (16 k-points) to 4.3 min (4 k-points, spin-polarised) on 16 vCPUs, summing to 18 min.", "r²SCAN single point, 2 runs (12 atoms): 4 s (32 k-points) and 5 s (128 k-points) on 4 vCPUs.", "Together these used 9.0 vCPU-hours.", "Its runs, timed or not, include those on the perfect crystal."]}}